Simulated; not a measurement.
{"formula": "Ta2Co", "space_group": "I4/mcm", "property": "Raman spectrum", "method": {"name": "harmonic modes at Γ, from force constants by perturbation theory in r²SCAN", "program": "The DFT code, with our own scripts for the modes and their symmetries", "known_error": "In our tests on 8 metals, half of 23 measured Raman lines were met within 2.1%, but three were 13 to 15% off."}, "notes": ["The lines' areas aren't calculated.", "The k-points can move a metal's low modes far: in our tests a denser mesh raised one by half in one metal, and made a large imaginary one real in another.", "The values leave out spin–orbit coupling."], "caution": "Some of these results are doubtful; see the notes after them.", "structure": {"cell": {"a": 6.079, "c": 4.965}, "sites": [["Ta", "8h", 0.1614, 0.6614, 0], ["Co", "4a", 0, 0, 0.25]], "relaxed_in": "r²SCAN", "starting_structure": "a measured one from the Crystallography Open Database"}, "values": {"lines_allowed_by_symmetry": 5, "strongest_line_cm-1": null, "strongest_line_percent_of_area": null, "strongest_line_efficiency_1e-9_per_cm_per_sr": null, "total_efficiency_1e-9_per_cm_per_sr": null, "lines": [{"frequency_cm-1": 126, "symmetry": "B1g", "kinetic_energy_and_motion": "Ta 100%"}, {"frequency_cm-1": 155, "symmetry": "Eg", "kinetic_energy_and_motion": "Ta 90%"}, {"frequency_cm-1": 166, "symmetry": "B2g", "kinetic_energy_and_motion": "Ta 100%"}, {"frequency_cm-1": 185, "symmetry": "A1g", "kinetic_energy_and_motion": "Ta 100%"}, {"frequency_cm-1": 223, "symmetry": "Eg", "kinetic_energy_and_motion": "Co 90%"}], "optical_modes_by_where_symmetry_allows_them": {"Raman": "A1g + B1g + B2g + 2Eg", "infrared": "A2u + 2Eu", "neither Raman nor infrared": "2A2g + B1u"}}, "ground_state": {"method": "r²SCAN", "program": "dft", "energy_above_hull_meV_per_atom": 0, "magnetic_order": "none"}, "notes_on_the_results": {"notes": ["In r²SCAN the crystal has no gap, so any laser would be in resonance.", "A separate calculation of its harmonic spectrum, by frozen waves, found no imaginary mode at its own wavevectors."]}, "run_times": {"this_property": ["r²SCAN DFPT Γ-point phonons with their ground state (6 atoms, 10×10×10 k-mesh): 2.7 min on 16 vCPUs (AMD EPYC)."]}}